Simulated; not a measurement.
{"title": "Dissociative adsorption, on bare Pt(111): BCl₃ dissociates at its bond to Cl", "sort": "dissociative adsorption", "process": "Steps of this sort occur in chemical vapour and atomic layer deposition. These molecules and this surface are one of many combinations that were calculated for comparison, and need not be a working process.", "equation": "BCl₃ → BCl₂* + Cl*", "notation": "A star marks what is bound to the surface.", "surface": "bare Pt(111)", "molecules": ["BCl₃, boron trichloride"], "series": [{"series": "on several surfaces: BCl₃ dissociates at its bond to Cl", "what_changes": "the surface", "here": "bare Pt(111)"}, {"series": "on bare Pt(111): MCl₃ dissociates at its bond to Cl", "what_changes": "the central atom M", "here": "B"}, {"series": "on bare Pt(111): BL₃ dissociates at its bond to L", "what_changes": "the ligand L", "here": "Cl"}], "method": {"slab": "The slab was cut from the bulk crystal, with 4 atomic layers. The lowest 2 are held at the bulk's places. The cell has r²SCAN+rVV10's own lattice constants. For this record DFT relaxed all but the 32 held atoms of the slab's 64 (Pt₆₄), in a periodic cell of 11.10 by 11.10 Å at 120° (1.07 nm²) that is 22.5 Å high.", "dft": "Plane-wave PAW DFT in our DFT code, with a cutoff of 570 eV (around which the plane waves fade out), a 3×3 mesh of k-points centred on Γ, Gaussian smearing of 0.2 eV and a dipole correction. Each gas is one molecule in a box, at the same cutoff. Structures were converged on r²SCAN+rVV10's own forces, to 0.03 eV/Å unless a doubt says otherwise, by our optimiser, in which a learned potential only chooses the next point. Each energy is then a single point with a search for lower electronic states, magnetic ones included. The values in rev-vdW-DF2 and RPBE are such single points on r²SCAN+rVV10's structures, and not those methods' own minima or saddles. RPBE has no dispersion term, so can put a state that dispersion binds, as it does a large adsorbed molecule, far too high.", "search": "Paths were searched with the potential PET-MAD (PET-MAD-S 1.6, learned from r²SCAN without spin), with D3(BJ) added. From 4 choices of reacting atoms it relaxed 202 poses with the bonds half made, tried to climb from 14 of them to saddles, and drove the bonds from 20 other starts, and found 34 paths, repeats included. The choices were of these sorts: over one Pt atom; with the molecule's B brought to a Pt atom bonded to nine Pt, and its Cl to a Pt atom bonded to nine Pt. A second learned potential made 135 further searches for saddles and relaxed 200 poses of the adsorbed gas. 6 of the lowest paths were then tried in DFT. The record gives one that runs downhill from the gas if there is one, and otherwise the lowest, preferring those without side reactions. Each saddle has a negative curvature in DFT, and was followed down on both sides. A lower path, or another reaction altogether, may exist. Any barrier between the gas and the path's start wasn't searched for in DFT.", "zero_point_terms": "They are harmonic, from the vibrations of 6 atoms at and around the reacting bonds, with all the others held. Each is for r²SCAN+rVV10's own states, and needn't suit a method whose value is between others.", "warnings": "The optimiser's points go through the program's interface for dynamics, which can warn of a trajectory's energy whenever the search jumps to an unrelated structure. A real change of electronic state at a given structure shows against its single point, and is then listed as a doubt."}, "known_errors": ["This sort of step missed our check against measurements. Against 10 barriers from the gas to the dissociation of H₂, CH₄ and NH₃ on elemental metals, derived from experiments, r²SCAN+rVV10 was off by 0.34 eV on average (55% of their mean size), and too low in 9. Of 24 differences over 0.3 eV between those cases, r²SCAN+rVV10 had the right sign in 24, and was off by 0.26 eV (35%) on average. Most of the references are for a rigid face, where ours relaxes. That of H₂ on Ru is on the way in from the gas, where ours is a later saddle. No precursor was checked.", "In 97 random steps of this kind, searched with one potential, a second search with twice the tries found a path more than 0.1 eV lower, or one with no barrier, in 16, where barriers averaged 0.9 eV. Three slower ones hadn't ended, and neither search can find a mechanism that wasn't among its routes.", "On our structures, mostly of non-metals, VASP's single points repeated 133 of r²SCAN+rVV10's barriers to 0.008 eV on average (1% of their mean size), and 159 reaction energies to 0.012 eV (1%). A finer k-mesh moved such values by under 0.01 eV on average (under 1%), and by 0.17 eV at most.", "Energies are electronic ones, extrapolated to no smearing, with no zero-point, thermal or entropy terms and no spin–orbit coupling. They hold for this slab and coverage, and the slab's size wasn't varied for this case."], "doubts": ["Some of these results are doubtful; see the notes after them."], "reacting_bonds": {"site_and_mechanism": "with the molecule's B brought to a Pt atom bonded to nine Pt, and its Cl to a Pt atom bonded to nine Pt", "bonds_to_break": ["B65–Cl66"], "pairs_that_the_search_drew_together": ["B65–Pt60", "Cl66–Pt57"]}, "outcome": "One saddle was found on the path.", "values": [{"quantity": "barrier", "definition": "The energy of the saddle less that of the path's start.", "eV": {"r²SCAN+rVV10": 0.1, "rev-vdW-DF2": 0.11, "RPBE": 0.0}, "agreement": "The slab's 2 methods with dispersion span 0.01 eV.", "zero_point_term_to_add_eV": {"r²SCAN+rVV10": -0.01}}, {"quantity": "saddle's energy from the gas", "definition": "The energy of the saddle less that of the reactants apart. It's negative where the saddle lies below the gas's level.", "eV": {"r²SCAN+rVV10": -1.1, "rev-vdW-DF2": -0.8, "RPBE": 0.37}, "agreement": "The slab's 2 methods with dispersion agree on the sign, and span 0.30 eV, or 27% of r²SCAN+rVV10's value. RPBE, without dispersion, has the opposite sign to r²SCAN+rVV10.", "zero_point_term_to_add_eV": {"r²SCAN+rVV10": -0.02}}, {"quantity": "reverse barrier", "definition": "The energy of the saddle less that of the path's end.", "eV": {"r²SCAN+rVV10": 0.11, "rev-vdW-DF2": 0.07, "RPBE": 0.13}, "agreement": "The slab's 2 methods with dispersion span 0.04 eV, or 36% of r²SCAN+rVV10's value.", "zero_point_term_to_add_eV": {"r²SCAN+rVV10": -0.01}}, {"quantity": "largest rise", "definition": "Each method's own largest rise from one state to a later one, between the reactants and the products, among the states that it calculated. In r²SCAN+rVV10 it's from the path's start to the saddle.", "eV": {"r²SCAN+rVV10": 0.1, "rev-vdW-DF2": 0.11, "RPBE": 0.38}, "agreement": "The slab's 2 methods with dispersion span 0.01 eV.", "zero_point_term_to_add_eV": {"r²SCAN+rVV10": -0.01}}, {"quantity": "adsorption energy", "definition": "The energy of the path's start less that of the reactants apart. It's negative where the gas binds, before it reacts. Only places near the reacting sites were searched.", "eV": {"r²SCAN+rVV10": -1.21, "rev-vdW-DF2": -0.91, "RPBE": 0.38}, "agreement": "The slab's 2 methods with dispersion agree on the sign, and span 0.30 eV, or 25% of r²SCAN+rVV10's value. RPBE, without dispersion, has the opposite sign to r²SCAN+rVV10.", "zero_point_term_to_add_eV": {"r²SCAN+rVV10": -0.01}}, {"quantity": "reaction energy", "definition": "The energy of the path's end less that of the reactants apart. It's negative where the step releases energy. The product is the minimum in which this path ends, and may not be the lowest.", "eV": {"r²SCAN+rVV10": -1.21, "rev-vdW-DF2": -0.88, "RPBE": 0.24}, "agreement": "The slab's 2 methods with dispersion agree on the sign, and span 0.33 eV, or 27% of r²SCAN+rVV10's value. RPBE, without dispersion, has the opposite sign to r²SCAN+rVV10.", "zero_point_term_to_add_eV": {"r²SCAN+rVV10": -0.01}}, {"quantity": "reaction energy to the lowest product found", "definition": "The same equation's energy, to the lowest product of a separate search over sites and conformers, which a learned potential proposed and DFT relaxed. No path to that product was calculated. This case's series take this value. Its route or site, before it relaxed: over one Pt atom. In it B65 is bonded to Cl68, Cl67, Pt60 and Pt55; Cl66 is bonded to Pt62, Pt50 and Pt61.", "eV": {"r²SCAN+rVV10": -1.8, "rev-vdW-DF2": -1.32, "RPBE": 0.06}, "agreement": "The slab's 2 methods with dispersion agree on the sign, and span 0.48 eV, or 27% of r²SCAN+rVV10's value. RPBE, without dispersion, has the opposite sign to r²SCAN+rVV10."}], "rate_constants": {"about": "log₁₀ of rates in s⁻¹ over one saddle at one site, by harmonic transition-state theory. Each takes its method's energies, and r²SCAN+rVV10's quantum vibrations of the atoms that the zero-point terms cover, with those under 50 cm⁻¹ raised to that. The spread is that of the methods with dispersion. It isn't the whole error, since tunnelling, other paths, anharmonic motion and the other atoms' entropy are left out. None is given where a barrier is too low for the theory, or from a molecule that the method binds by under 3kT. They haven't been checked against measurements, and aren't rates of growth or etching.", "tables": [{"of": "From the path's start over the saddle. The molecule can desorb instead, so this doesn't rank gases by how readily they react.", "rates": [{"celsius": 100, "log10_per_second": {"r²SCAN+rVV10": 11.6, "rev-vdW-DF2": 11.5, "RPBE": null}, "spread_in_decades": 0.1}, {"celsius": 200, "log10_per_second": {"r²SCAN+rVV10": 11.9, "rev-vdW-DF2": 11.8, "RPBE": null}, "spread_in_decades": 0.1}, {"celsius": 300, "log10_per_second": {"r²SCAN+rVV10": 12.1, "rev-vdW-DF2": 12.1, "RPBE": null}, "spread_in_decades": 0.0}, {"celsius": 400, "log10_per_second": {"r²SCAN+rVV10": 12.2, "rev-vdW-DF2": 12.2, "RPBE": null}, "spread_in_decades": 0.0}]}, {"of": "Backwards from the path's end over the saddle.", "rates": [{"celsius": 100, "log10_per_second": {"r²SCAN+rVV10": 10.6, "rev-vdW-DF2": 11.1, "RPBE": 10.3}, "spread_in_decades": 0.5}, {"celsius": 200, "log10_per_second": {"r²SCAN+rVV10": 10.9, "rev-vdW-DF2": 11.3, "RPBE": 10.6}, "spread_in_decades": 0.4}, {"celsius": 300, "log10_per_second": {"r²SCAN+rVV10": 11.1, "rev-vdW-DF2": 11.4, "RPBE": 10.9}, "spread_in_decades": 0.3}, {"celsius": 400, "log10_per_second": {"r²SCAN+rVV10": 11.2, "rev-vdW-DF2": 11.5, "RPBE": 11.0}, "spread_in_decades": 0.3}]}]}, "states": {"about": "All of these are r²SCAN+rVV10's, unless a key names another method. An atom's number is its place in the cell, and a bonded neighbour is any atom within about 1.3 times the sum of the covalent radii, which at a saddle can be a mere contact. Energies count from the surface before the step, with any arriving gas far away. An imaginary wavenumber is from DFT's curvature along a direction that the optimiser's model gave, so its size is a lower limit. Where a molecule has no bound empty level, its LUMO is a state of its box. A d band's centre is taken from 10 eV below the Fermi level to 5 eV above. The dipole is the whole cell's, and is positive where its positive end is on top.", "in_order": [{"state": "the surface before the step", "is": "a minimum", "bonded_neighbours_Å": {"Pt57": "9 Pt at 2.78 to 2.79", "Pt60": "9 Pt at 2.77 to 2.79"}, "bader_charges_e": {"Pt57": -0.05, "Pt60": -0.05}, "work_function_eV": 5.82, "d_band_centres_from_the_fermi_level_eV": {"Pt57": -2.42, "Pt60": -2.42}, "dipole_e_Å": 0.0}, {"state": "the arriving gas", "is": "a molecule of BCl₃", "lengths_Å": {"B65–Cl66": 1.74}, "bonded_neighbours_Å": {"B65": "Cl66 1.74, Cl67 1.74, Cl68 1.74", "Cl66": "B65 1.74"}, "bader_charges_e": {"B65": 2.12, "Cl66": -0.71}, "homo_lumo_gap_eV": {"r²SCAN+rVV10": 5.6}}, {"state": "the path's start", "is": "a minimum", "energy_eV": -1.21, "lengths_Å": {"B65–Cl66": 1.92, "B65–Pt60": 2.07, "Cl66–Pt57": 2.52}, "bonded_neighbours_Å": {"Pt57": "Cl66 2.52, 9 Pt at 2.79 to 2.86", "Pt60": "B65 2.07, 9 Pt at 2.76 to 2.88", "B65": "Cl67 1.80, Cl68 1.92, Cl66 1.92, Pt60 2.07", "Cl66": "B65 1.92, Pt57 2.52"}, "bader_charges_e": {"Pt57": 0.06, "Pt60": -0.21, "B65": 1.68, "Cl66": -0.53, "sum over the atoms from the gas": -0.07}, "work_function_eV": 5.8, "dipole_e_Å": 0.02, "other_bonds_since_the_reactants": "Pt64–Cl68 formed"}, {"state": "the saddle", "is": "a saddle", "energy_eV": -1.1, "lengths_Å": {"B65–Cl66": 2.46, "B65–Pt60": 2.02, "Cl66–Pt57": 2.32}, "imaginary_wavenumber_per_cm": 170, "bonded_neighbours_Å": {"Pt57": "Cl66 2.32, 9 Pt at 2.79 to 2.84", "Pt60": "B65 2.02, 9 Pt at 2.76 to 2.88", "B65": "Cl67 1.78, Cl68 1.78, Pt60 2.02", "Cl66": "Pt57 2.32"}, "bader_charges_e": {"Pt57": 0.13, "Pt60": -0.24, "B65": 1.67, "Cl66": -0.37, "sum over the atoms from the gas": -0.07}, "work_function_eV": 5.98, "dipole_e_Å": -0.09}, {"state": "the path's end", "is": "a minimum", "energy_eV": -1.21, "lengths_Å": {"B65–Cl66": 3.42, "B65–Pt60": 1.99, "Cl66–Pt57": 2.29}, "bonded_neighbours_Å": {"Pt57": "Cl66 2.29, 9 Pt at 2.79 to 2.84", "Pt60": "B65 1.99, 9 Pt at 2.76 to 2.90", "B65": "Cl67 1.76, Cl68 1.76, Pt60 1.99", "Cl66": "Pt57 2.29"}, "bader_charges_e": {"Pt57": 0.14, "Pt60": -0.29, "B65": 1.69, "Cl66": -0.38, "sum over the atoms from the gas": -0.05}, "work_function_eV": 5.96, "dipole_e_Å": -0.08}]}, "structures": {"about": "Positions in Å of the reacting groups and the atoms that hold them, with the vacuum along +z. The slab is periodic in its plane, so two bonded atoms may be printed a cell apart. The minima and saddles are r²SCAN+rVV10's.", "the path's start": "Pt57 5.56 6.43 12.88; Pt60 6.93 4.01 12.85; Pt64 9.70 4.06 12.88; B65 7.06 4.24 14.90; Cl66 6.22 5.94 15.25; Cl67 6.29 2.93 15.86; Cl68 8.94 4.36 15.27", "the saddle": "Pt57 5.55 6.42 12.88; Pt60 6.95 4.00 12.94; Pt64 9.73 4.03 12.80; B65 6.96 4.02 14.96; Cl66 5.74 6.15 15.17; Cl67 5.84 2.92 15.80; Cl68 8.49 4.43 15.77", "the path's end": "Pt57 5.56 6.40 12.88; Pt60 6.96 3.97 12.96; Pt64 9.74 4.01 12.79; B65 7.17 3.66 14.91; Cl66 5.49 6.62 15.15; Cl67 5.96 2.76 15.82; Cl68 8.59 4.24 15.78"}, "notes_on_the_results": {"doubts": ["The program warned of the electronic state or energy of the lowest product (unconfirmed nonmagnetic state).", "The program warned of the electronic state or energy of the surface before the step (unconfirmed nonmagnetic state).", "The program warned of the electronic state or energy of the path's start (unconfirmed nonmagnetic state).", "The program warned of the electronic state or energy of the saddle (unconfirmed nonmagnetic state).", "The program warned of the electronic state or energy of the path's end (unconfirmed nonmagnetic state)."]}, "run_times": ["search for the step's paths with the learned potential PET-MAD and D3(BJ) (68 atoms): 1,122 s on 16 vCPUs (AMD EPYC).", "first guesses at the step's saddles with the learned potential PET-MAD and D3(BJ) (68 atoms): 141 s on 16 vCPUs (AMD EPYC).", "searches for saddles and their ends with a learned potential, and not DFT, 3 runs (68 atoms): 6 to 137 s each on one shared H100.", "turning groups about their bonds, with no energies: 2 s on 4 vCPUs (AMD EPYC).", "relaxations with a learned potential, and not DFT, 2 runs (68 atoms): 14 to 22 s each on one shared H100.", "checks of the proposed structures with the learned potential PET-MAD and D3(BJ), 2 runs (68 atoms): 17 to 66 s each on 8 vCPUs (AMD EPYC, Intel Xeon).", "r²SCAN+rVV10 relaxation in our DFT code, with the learned potential PET-MAD choosing the steps, 9 runs (64 to 68 atoms): 132 to 401 s each on 16 vCPUs (AMD EPYC, Intel Xeon).", "r²SCAN+rVV10 single point in our DFT code, with a search for lower electronic states, 12 runs (64 to 68 atoms): 1,340 to 3,223 s each on 16 vCPUs (AMD EPYC, Intel Xeon).", "r²SCAN+rVV10 relaxation of a molecule in our DFT code, with the learned potential PET-MAD choosing the steps (4 atoms): 27 s on 8 vCPUs (Intel Xeon).", "r²SCAN+rVV10 single point of a molecule in our DFT code, with a search for lower electronic states (4 atoms): 40 s on 8 vCPUs (Intel Xeon).", "r²SCAN+rVV10 search for saddles and their ends in our DFT code, with the learned potential PET-MAD choosing the steps (68 atoms): 3,121 s on 16 vCPUs (Intel Xeon).", "search for the lowest product with the learned potential PET-MAD and D3(BJ) (68 atoms): 141 s on 16 vCPUs (AMD EPYC).", "rev-vdW-DF2 single point in our DFT code, with a search for lower electronic states, 2 runs (64 to 68 atoms): 267 to 367 s each on 16 vCPUs (AMD EPYC).", "RPBE single point in our DFT code, with a search for lower electronic states, 2 runs (64 to 68 atoms): 257 to 613 s each on 16 vCPUs (AMD EPYC, Intel Xeon).", "rev-vdW-DF2 single point of a molecule in our DFT code, with a search for lower electronic states (4 atoms): 40 s on 8 vCPUs (Intel Xeon).", "RPBE single point of a molecule in our DFT code, with a search for lower electronic states (4 atoms): 21 s on 8 vCPUs (Intel Xeon).", "rev-vdW-DF2 single points on 3 structures in our DFT code, with a search for lower electronic states (68 atoms): 2,181 s on 16 vCPUs (Intel Xeon).", "RPBE single points on 3 structures in our DFT code, with a search for lower electronic states (68 atoms): 2,281 s on 16 vCPUs (Intel Xeon).", "r²SCAN+rVV10 force constants by finite differences in our DFT code, 4 runs (64 to 68 atoms): 1,236 to 3,147 s each on 16 vCPUs (AMD EPYC, Intel Xeon).", "r²SCAN+rVV10 force constants by finite differences in our DFT code (4 atoms): 176 s on 8 vCPUs (Intel Xeon)."]}